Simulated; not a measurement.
{"formula": "CaSnSe3", "space_group": "R-3", "property": "lattice thermal conductivity", "of": {"temperature_K": 300}, "method": {"name": "the phonons' Boltzmann equation with three-phonon, four-phonon and isotope scattering, and wave-like tunnelling between branches, on forces from r²SCAN+rVV10", "program": "The DFT code, phono3py 4.13 and FourPhonon 1.3, with our own scripts for the force constants", "known_error": "In our test of r²SCAN near 300 K on 44 crystals that are bonded in three dimensions, it lay typically 13% above single crystals' measured values and 50% above polycrystals', and one in ten was off by a factor of 2."}, "notes": ["The crystal is taken as perfectly ordered, and any mixing of its elements on one kind of site, as in a solid solution, would usually lower the conductivity, and greatly if their masses differ widely.", "The conductivity is a mean over directions, for the perfect lattice as it is at 0 K, whether or not that survives to this temperature.", "The force constants were fitted to the forces in 142 randomly displaced supercells, with Born charges found by perturbation theory with r²SCAN.", "The strongest bonds set the cubic forces' share, which says little of a loosely held atom.", "The carriers' medians are weighted by the heat that each mode carries, and that of the free path needn't be the product of the other two. These medians follow whichever modes still carry the heat, so more scattering can raise them.", "Branches are counted from the lowest at each wavevector.", "The phonons' mesh has 1,089 wavevectors, and a listed mode's share of the heat is that of all its equivalent wavevectors together. The modes nearest Γ also stand for the longer waves that the mesh misses, so their shares, and those of the lowest frequencies, depend on the mesh.", "Tunnelling between branches is in the conductivity, and is left out of the shares of the heat and of the medians.", "Wavevectors q are in the reciprocal axes of the conventional cell.", "The values leave out spin–orbit coupling.", "The remaining notes are on the crystal's structure and ground state.", "The gap in r²SCAN+rVV10 is typically 20 to 30% too narrow, by our tests."], "structure": {"cell": {"a": 6.995, "c": 19.361}, "sites": [["Ca", "6c", 0, 0, 0.1437], ["Sn", "6c", 0, 0, 0.3416], ["Se", "18f", 0.0166, 0.3792, 0.9201]], "relaxed_in": "r²SCAN+rVV10", "starting_structure": "a calculated one from the Alexandria database"}, "values": {"conductivity_W_per_m_K": 2.3, "conductivity_by_axis_W_per_m_K": {"a": 2.4, "b": 2.4, "c": 2.1}, "isotopically_pure_conductivity_W_per_m_K": 2.3, "conductivity_in_100_nm_grains_W_per_m_K": 1.6, "conductivity_by_axis_within_one_100_nm_grain_W_per_m_K": {"a": 1.7, "b": 1.7, "c": 1.6}, "frequency_below_which_heat_is_carried_in_100_nm_grains_cm-1": {"50%": 44, "90%": 145}, "percent_of_heat_by_the_lowest_three_branches_in_100_nm_grains": 60, "lattice_thermal_diffusivity_mm2_per_s": 1.6, "isochoric_heat_capacity_MJ_per_m3_K": 1.45, "heat_carriers": {"median_free_path_nm": 31, "median_speed_km_per_s": 1.9, "median_lifetime_ps": 14, "percent_of_heat_capacity_that_carries_half_the_heat": 0.92}, "frequency_below_which_heat_is_carried_cm-1": {"50%": 35, "90%": 109}, "percent_of_heat_by_frequency_cm-1": {"0 to 20": 18, "20 to 40": 40, "40 to 60": 16, "60 to 80": 8, "80 to 100": 6, "100 to 120": 4, "120 to 140": 1, "140 to 160": 3, "over 160": 5}, "percent_of_heat_by_branch": {"1": 20, "2": 25, "3": 27, "4": 3, "5": 3, "6": 3, "7 to 30": 19}, "modes_that_carry_the_most_heat": [{"branch": 3, "at": "q = (1/11, 0, 0)", "equivalent_wavevectors": 6, "frequency_cm-1": 21, "speed_km_per_s": 4.1, "lifetime_ps": 66, "percent_of_heat": 7.4}, {"branch": 2, "at": "q = (1/11, 0, 0)", "equivalent_wavevectors": 6, "frequency_cm-1": 12, "speed_km_per_s": 2.4, "lifetime_ps": 87, "percent_of_heat": 3.3}, {"branch": 3, "at": "q = (0, 0, 1/3)", "equivalent_wavevectors": 2, "frequency_cm-1": 22, "speed_km_per_s": 3.6, "lifetime_ps": 68, "percent_of_heat": 2.6}, {"branch": 2, "at": "q = (0, 1/11, 1/3)", "equivalent_wavevectors": 6, "frequency_cm-1": 16, "speed_km_per_s": 2.3, "lifetime_ps": 77, "percent_of_heat": 2.6}, {"branch": 3, "at": "q = (1/11, 0, 1/3)", "equivalent_wavevectors": 6, "frequency_cm-1": 30, "speed_km_per_s": 3.9, "lifetime_ps": 26, "percent_of_heat": 2.5}, {"branch": 3, "at": "q = (1/11, 1/11, 0)", "equivalent_wavevectors": 6, "frequency_cm-1": 36, "speed_km_per_s": 4.0, "lifetime_ps": 24, "percent_of_heat": 2.0}, {"branch": 3, "at": "q = (0, 1/11, 1/3)", "equivalent_wavevectors": 6, "frequency_cm-1": 30, "speed_km_per_s": 3.8, "lifetime_ps": 20, "percent_of_heat": 1.9}, {"branch": 1, "at": "q = (0, 1/11, 1/3)", "equivalent_wavevectors": 6, "frequency_cm-1": 14, "speed_km_per_s": 2.1, "lifetime_ps": 66, "percent_of_heat": 1.8}], "heat_capacity_weighted_anharmonic_linewidth_percent_of_frequency": 2.4, "cubic_forces_at_classical_thermal_displacements_percent_of_harmonic": 20, "four_phonon_percent_of_heat_carrying_phonons_scattering": 5, "tunnelling_percent_of_conductivity": 10}, "ground_state": {"method": "r²SCAN+rVV10", "program": "dft", "energy_above_hull_meV_per_atom": 110, "magnetic_order": "none"}, "notes_on_the_results": {"notes": ["The conductivity would be 5% higher without four-phonon scattering, and unchanged in the relaxation-time approximation.", "Our own correction for the longest sound waves, which phono3py's mesh samples poorly, gives 11% of the conductivity.", "The grains' walls are taken to scatter every phonon. The conductivity in grains includes 0.23 W/(m K) of tunnelling, which was calculated again with the walls' scattering added to the modes' widths. The values by axis within one grain include tunnelling.", "Tunnelling isn't calculated again for the mean values without four-phonon scattering and with one isotope of each element, but is held at 0.23 W/(m K).", "By the fitted force constants, the lowest optical mode at Γ is 64 cm⁻¹, with 62% of its kinetic energy on Sn and 36% on Se; and the lowest mode of the waves that double the cell, at q = (1/2, 0, 1/2), is 36 cm⁻¹, with 68% of its kinetic energy on Se and 24% on Sn. Under 40 cm⁻¹ the fit can be off by tens of cm⁻¹, and can hide a weak instability. A mode can be low because its atoms are heavy, so these shares needn't show which atom is held most loosely.", "A separate calculation of its harmonic spectrum, by frozen waves, found no imaginary mode at its own wavevectors."]}, "run_times": {"this_property": ["Drawing of randomly displaced supercells: 2 s on 4 vCPUs (AMD EPYC).", "r²SCAN+rVV10 single point, 146 runs: from 5 s (30 atoms, 12 k-points) to 57 s (50 atoms, 12 k-points) on 16 vCPUs, summing to 52 min.", "r²SCAN DFPT permittivity and Born charges with their ground state (10 atoms, 98 k-points, further k-points of its own for the field's response): 59 s on 16 vCPUs (Intel Xeon).", "phono3py and FourPhonon, phonon Boltzmann transport with three-phonon scattering and randomly sampled four-phonon processes, after a fit of force constants to given forces (10 atoms, 1,089 three-phonon q-points): 3.9 min on 16 vCPUs (Intel Xeon).", "Together these used 15 vCPU-hours."]}}